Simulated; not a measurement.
{"material": "amorphous Sc₁O₁.₂₉N₀.₁₄ on monolayer MoS₂", "family": "amorphous insulators on monolayer channels", "design": {"channel": "MoS2", "host": "Sc", "guest": null, "share": 0.2, "nitrogen": 0.1}, "what": "one periodic stack of amorphous Sc₁O₁.₂₉N₀.₁₄ and monolayer MoS₂, with two interfaces", "formula": "Mo12Sc49H8N7O67S24", "method": "A stack is periodic, with one perfect trigonal prismatic sheet of 12 formula units between the two faces of a film of the insulator. The film was melted and quenched alone by the learned potential PET-MAD, with every mass set to 25 u, and four hydrogens on each face, which extra anions balance (two H₂O in an oxide). Restraints kept it within 21 Å, the anions apart, and each hydrogen on an anion near its face. That potential, with D3's dispersion, laid the sheet on the film and set the stack's height. Then r²SCAN+rVV10 relaxed its atoms for up to about eight steps at Γ, and r²SCAN at one other k-point lined up the sheet and the film's middle by the potentials at their atoms. The insulator's edges are medians over 6 cells of the glass alone, which PET-MAD quenched and r²SCAN relaxed. They are from PBE0 with 1/ε∞ of exact exchange, in one snapshot of PET-MAD's zero-point and 300 K vibrations. The sheet is cut from the 2H crystal, as r²SCAN+rVV10 relaxes that. Its edges are the free sheet's in HSE06, each moved as spin–orbit coupling moves r²SCAN's. The code is our DFT code, but for the crystal, the spin–orbit shifts and the glass's ε∞, which are VASP's.", "check_against_measurements": {"summary": "This method failed its check, against 20 barriers for holes by photoemission on MoS₂ and WS₂ of one or more layers. A change of insulator was 1.31 eV off (root mean square), where 0.5 was allowed and predicting no change gives 1.28. The values were 1.0 eV off, and the worst, one each of TiO₂ and ZnO, 2.5 eV. Three changes of channel on silica were 0.95 eV off, against 0.57. Six conduction edges by internal photoemission were from 0.4 eV too low to 1.4 eV too high. These figures are from before hydrogen was tethered to the anions in the melt. The channel's gap, which the barrier for electrons subtracts, is unchecked, as are the density, the permittivity and the bonds.", "properties": {}}, "caveats": ["The barriers rest on the dipoles of the film's faces, which the potential and the assumed amount of hydrogen set, and the standard errors leave that out. The potential feels no long-range field, and nothing keeps a film unpolarised. So a stack's barriers are for the film's middle, between faces whose own can differ by 2 eV. An insulator that is grown on a sheet may meet it quite differently, and its screening of the sheet's gap isn't included.", "A stack has a gap if r²SCAN gives it over 0.3 eV at its one k-point. The others are averaged in, and the mean is unsound if they are the majority.", "By our own rule, a cell is partly crystallised if its cations' strongest Bragg peak is over half a perfect crystal's. Glassy ones have 0.15 to 0.4 of it, and some lie between.", "The hybrid's gaps of these glasses can miss those of real films by about 2 eV either way. Silica's is 9.9 eV against a measured 8.9 (Afanas'ev and Stesmans, 2000).", "The quick quench leaves defects in some films, such as molecules of water, or silicon with under four anions."], "this_stack": {"electron_barrier_ev": 3.183, "hole_barrier_ev": -0.216, "r2scan_gap_at_one_k_point_ev": 0.776}, "mean_of_all_stacks": {"electron_barrier_ev": 2.758, "hole_barrier_ev": 0.209, "percent_with_a_gap": 100.0}, "partly_crystallised": false, "strongest_bragg_peak_of_the_cations": 0.372, "closest_pair_across_without_hydrogen": {"atoms": "S–O", "angstrom": 2.93}, "hydrogens_on_no_anion": 0, "oxygens_with_two_or_more_hydrogens": 0, "quench_ps": 14.4, "structure_from_learned_potential": {"lattice_angstrom": [[11.0, 0.0, 0.0], [-5.5, 9.526, 0.0], [0.0, 0.0, 24.857]], "sites_fractional": [["Mo", 0.1847, 0.6679, 0.0747], ["S", 0.8509, 0.336, 0.0125], ["S", 0.8513, 0.3359, 0.1376], ["Mo", 0.3534, 0.0029, 0.0751], ["S", 0.0172, 0.6689, 0.0127], ["S", 0.0182, 0.6683, 0.1377], ["Mo", 0.1855, 0.171, 0.0747], ["S", 0.8529, 0.8362, 0.0132], ["S", 0.8521, 0.8371, 0.1377], ["Mo", 0.3506, 0.5014, 0.0744], ["S", 0.0183, 0.1698, 0.0124], ["S", 0.0187, 0.1705, 0.1375], ["Mo", 0.5199, 0.8358, 0.0742], ["S", 0.184, 0.5018, 0.012], ["S", 0.1845, 0.5018, 0.1373], ["Mo", 0.518, 0.3357, 0.075], ["S", 0.1855, 0.0024, 0.0131], ["S", 0.1855, 0.0047, 0.1368], ["Mo", 0.6845, 0.6686, 0.0751], ["S", 0.352, 0.3356, 0.0121], ["S", 0.3516, 0.3367, 0.1372], ["Mo", 0.852, 0.0032, 0.0751], ["S", 0.5185, 0.6685, 0.0121], ["S", 0.5155, 0.6683, 0.1366], ["Mo", 0.6851, 0.1693, 0.0751], ["S", 0.3521, 0.8356, 0.0123], ["S", 0.3541, 0.834, 0.1364], ["Mo", 0.8506, 0.5018, 0.0752], ["S", 0.519, 0.1694, 0.0125], ["S", 0.5187, 0.1697, 0.1377], ["Mo", 0.0183, 0.8355, 0.0755], ["S", 0.6848, 0.5022, 0.0125], ["S", 0.6842, 0.5016, 0.1377], ["Mo", 0.0177, 0.336, 0.0749], ["S", 0.6861, 0.0035, 0.0122], ["S", 0.6849, 0.0024, 0.1375], ["Sc", 0.3036, 0.6573, 0.6308], ["Sc", 0.0925, 0.9722, 0.6528], ["O", 0.6011, 0.2156, 0.5052], ["Sc", 0.5915, 0.7919, 0.4114], ["Sc", 0.471, 0.7594, 0.7523], ["O", 0.1648, 0.3253, 0.3534], ["Sc", 0.5232, 0.5859, 0.3119], ["Sc", 0.8983, 0.0515, 0.5966], ["O", 0.1083, 0.1649, 0.6184], ["Sc", 0.0215, 0.6499, 0.5703], ["O", 0.9212, 0.9333, 0.5402], ["Sc", 0.3213, 0.8888, 0.4106], ["Sc", 0.5882, 0.0184, 0.6704], ["Sc", 0.5729, 0.8287, 0.5367], ["O", 0.2384, 0.9926, 0.7885], ["Sc", 0.439, 0.2182, 0.6289], ["O", 0.1918, 0.4059, 0.4714], ["O", 0.566, 0.9558, 0.3895], ["N", 0.0853, 0.5706, 0.6375], ["N", 0.6537, 0.5244, 0.4666], ["O", 0.5705, 0.8989, 0.2707], ["O", 0.6268, 0.6931, 0.5731], ["O", 0.3693, 0.7687, 0.5585], ["Sc", 0.2418, 0.5673, 0.3623], ["Sc", 0.3958, 0.1757, 0.4859], ["N", 0.0519, 0.0103, 0.8865], ["O", 0.9516, 0.8607, 0.2957], ["O", 0.0853, 0.3582, 0.698], ["O", 0.2989, 0.076, 0.6834], ["O", 0.8397, 0.4313, 0.4559], ["O", 0.6658, 0.6929, 0.2473], ["Sc", 0.2039, 0.2697, 0.6933], ["N", 0.2716, 0.7849, 0.3345], ["O", 0.388, 0.3709, 0.6507], ["O", 0.3829, 0.286, 0.4173], ["Sc", 0.7131, 0.1568, 0.5621], ["O", 0.769, 0.1764, 0.7563], ["O", 0.3463, 0.5938, 0.287], ["Sc", 0.2722, 0.6017, 0.5029], ["Sc", 0.3984, 0.1679, 0.7607], ["O", 0.8236, 0.1068, 0.3019], ["O", 0.6692, 0.0126, 0.4984], ["O", 0.9806, 0.7374, 0.4925], ["O", 0.2567, 0.6899, 0.7435], ["Sc", 0.7232, 0.3257, 0.7542], ["Sc", 0.2656, 0.8782, 0.7233], ["O", 0.5835, 0.3897, 0.5878], ["Sc", 0.4524, 0.4774, 0.4493], ["O", 0.5687, 0.4403, 0.3384], ["Sc", 0.7844, 0.7188, 0.511], ["O", 0.8827, 0.9184, 0.6589], ["O", 0.4557, 0.6415, 0.6749], ["O", 0.3723, 0.8624, 0.6543], ["O", 0.4786, 0.6736, 0.4818], ["O", 0.8814, 0.7728, 0.7988], ["O", 0.248, 0.6897, 0.4347], ["Sc", 0.8691, 0.0708, 0.7242], ["O", 0.2602, 0.0998, 0.3299], ["O", 0.4771, 0.9929, 0.7442], ["O", 0.0679, 0.0861, 0.727], ["O", 0.6947, 0.7811, 0.3433], ["O", 0.8236, 0.3667, 0.5846], ["O", 0.2657, 0.4841, 0.5794], ["O", 0.3544, 0.3206, 0.7539], ["O", 0.6658, 0.9426, 0.6035], ["O", 0.0348, 0.4606, 0.3866], ["Sc", 0.1831, 0.1729, 0.3883], ["Sc", 0.7402, 0.4687, 0.6384], ["O", 0.4401, 0.5945, 0.3843], ["N", 0.9528, 0.2221, 0.5398], ["O", 0.3149, 0.1159, 0.5658], ["Sc", 0.6772, 0.7736, 0.6517], ["O", 0.0705, 0.5542, 0.5137], ["Sc", 0.8971, 0.0441, 0.4686], ["Sc", 0.0415, 0.9724, 0.796], ["Sc", 0.6472, 0.1384, 0.4361], ["O", 0.2967, 0.9454, 0.4951], ["Sc", 0.9622, 0.2476, 0.3569], ["Sc", 0.4646, 0.4909, 0.584], ["N", 0.7018, 0.6064, 0.6826], ["O", 0.1183, 0.8692, 0.3992], ["O", 0.2386, 0.8723, 0.2403], ["O", 0.5089, 0.1386, 0.2805], ["Sc", 0.5046, 0.5042, 0.7178], ["Sc", 0.4668, 0.2269, 0.3488], ["Sc", 0.9854, 0.3676, 0.4712], ["O", 0.8262, 0.6046, 0.5744], ["Sc", 0.8937, 0.8328, 0.3835], ["Sc", 0.6301, 0.0717, 0.3172], ["Sc", 0.0287, 0.6412, 0.4295], ["Sc", 0.6085, 0.055, 0.8058], ["Sc", 0.7229, 0.4639, 0.3957], ["O", 0.7409, 0.8006, 0.8993], ["Sc", 0.1092, 0.9374, 0.5138], ["Sc", 0.9965, 0.3551, 0.6141], ["O", 0.3877, 0.3635, 0.5201], ["O", 0.8332, 0.1688, 0.6474], ["Sc", 0.3584, 0.7751, 0.266], ["Sc", 0.177, 0.2756, 0.5348], ["Sc", 0.0771, 0.5296, 0.7168], ["O", 0.551, 0.6423, 0.7777], ["O", 0.5745, 0.225, 0.8088], ["O", 0.9731, 0.0514, 0.3875], ["O", 0.8841, 0.6407, 0.3775], ["O", 0.6577, 0.9016, 0.7117], ["O", 0.8604, 0.1897, 0.4285], ["N", 0.7749, 0.8384, 0.4486], ["O", 0.676, 0.2552, 0.3655], ["Sc", 0.1628, 0.8938, 0.3144], ["Sc", 0.7197, 0.4261, 0.5197], ["Sc", 0.7541, 0.8993, 0.2775], ["O", 0.4457, 0.0998, 0.4163], ["O", 0.1276, 0.8583, 0.5899], ["O", 0.8882, 0.5101, 0.7361], ["Sc", 0.875, 0.6873, 0.7304], ["O", 0.538, 0.1018, 0.6068], ["Sc", 0.7135, 0.8057, 0.823], ["O", 0.5953, 0.2955, 0.6944], ["O", 0.1417, 0.1188, 0.4774], ["O", 0.064, 0.8158, 0.7036], ["O", 0.5569, 0.8635, 0.8223], ["Sc", 0.3435, 0.9416, 0.5766], ["O", 0.8644, 0.0016, 0.7982], ["H", 0.6465, 0.6624, 0.2105], ["H", 0.4382, 0.0884, 0.2536], ["H", 0.8964, 0.7681, 0.28], ["H", 0.2194, 0.8998, 0.206], ["H", 0.0728, 0.1072, 0.8985], ["H", 0.6734, 0.7916, 0.9257], ["H", 0.1198, 0.9897, 0.9067], ["H", 0.9526, 0.9414, 0.9005]]}, "structure_after_r2scan": {"lattice_angstrom": [[11.0, 0.0, 0.0], [-5.5, 9.526, 0.0], [0.0, 0.0, 24.857]], "sites_fractional": [["Mo", 0.209, 0.6727, 0.07], ["S", 0.875, 0.3394, 0.0072], ["S", 0.8754, 0.3397, 0.1331], ["Mo", 0.3766, 0.0064, 0.0702], ["S", 0.0422, 0.6729, 0.0073], ["S", 0.0419, 0.6719, 0.1329], ["Mo", 0.2091, 0.1739, 0.0697], ["S", 0.8772, 0.8393, 0.0074], ["S", 0.8754, 0.8393, 0.133], ["Mo", 0.3745, 0.5055, 0.0694], ["S", 0.0421, 0.1734, 0.007], ["S", 0.0422, 0.1731, 0.1327], ["Mo", 0.5428, 0.8398, 0.0694], ["S", 0.2079, 0.5061, 0.0068], ["S", 0.2089, 0.5059, 0.1328], ["Mo", 0.5421, 0.3396, 0.0698], ["S", 0.2096, 0.0061, 0.0075], ["S", 0.2094, 0.0082, 0.1322], ["Mo", 0.7095, 0.673, 0.0695], ["S", 0.3756, 0.3394, 0.0067], ["S", 0.3755, 0.3402, 0.1326], ["Mo", 0.8761, 0.0058, 0.0698], ["S", 0.5422, 0.6722, 0.0066], ["S", 0.5408, 0.6721, 0.1313], ["Mo", 0.709, 0.173, 0.0703], ["S", 0.3756, 0.8397, 0.007], ["S", 0.3773, 0.8389, 0.1327], ["Mo", 0.8752, 0.506, 0.07], ["S", 0.5425, 0.1727, 0.0072], ["S", 0.5426, 0.1735, 0.1331], ["Mo", 0.0423, 0.8393, 0.0704], ["S", 0.709, 0.5062, 0.0068], ["S", 0.7085, 0.5063, 0.1327], ["Mo", 0.0417, 0.3397, 0.07], ["S", 0.7099, 0.0072, 0.0071], ["S", 0.7095, 0.0056, 0.1328], ["Sc", 0.2967, 0.6552, 0.6328], ["Sc", 0.0832, 0.972, 0.6567], ["O", 0.5945, 0.2143, 0.5057], ["Sc", 0.583, 0.7899, 0.4139], ["Sc", 0.467, 0.7607, 0.7543], ["O", 0.1576, 0.325, 0.3554], ["Sc", 0.5183, 0.5853, 0.314], ["Sc", 0.8913, 0.0517, 0.5987], ["O", 0.1019, 0.162, 0.6195], ["Sc", 0.0149, 0.6506, 0.5719], ["O", 0.9101, 0.9305, 0.5426], ["Sc", 0.3131, 0.8859, 0.4124], ["Sc", 0.5833, 0.0199, 0.671], ["Sc", 0.566, 0.827, 0.5386], ["O", 0.24, 0.9942, 0.7908], ["Sc", 0.4328, 0.2167, 0.6294], ["O", 0.1846, 0.4054, 0.4725], ["O", 0.5607, 0.9543, 0.3901], ["N", 0.0767, 0.5736, 0.6402], ["N", 0.6453, 0.5221, 0.4674], ["O", 0.5665, 0.8969, 0.2714], ["O", 0.6197, 0.6914, 0.5753], ["O", 0.3627, 0.7668, 0.5604], ["Sc", 0.234, 0.5609, 0.3645], ["Sc", 0.388, 0.1713, 0.487], ["N", 0.0531, 0.0107, 0.8812], ["O", 0.9438, 0.8614, 0.2966], ["O", 0.0836, 0.3615, 0.6977], ["O", 0.2932, 0.0739, 0.6844], ["O", 0.8342, 0.4334, 0.4567], ["O", 0.6635, 0.697, 0.2486], ["Sc", 0.1995, 0.2704, 0.6934], ["N", 0.2707, 0.7881, 0.3357], ["O", 0.384, 0.3706, 0.6514], ["O", 0.3731, 0.2813, 0.4183], ["Sc", 0.7054, 0.1553, 0.5621], ["O", 0.7649, 0.1713, 0.7616], ["O", 0.3416, 0.5913, 0.2881], ["Sc", 0.2648, 0.6011, 0.5045], ["Sc", 0.3957, 0.1683, 0.7611], ["O", 0.8159, 0.1062, 0.3032], ["O", 0.6611, 0.0096, 0.4989], ["O", 0.9761, 0.7411, 0.4942], ["O", 0.2524, 0.6908, 0.7451], ["Sc", 0.7193, 0.3203, 0.7549], ["Sc", 0.2606, 0.878, 0.7247], ["O", 0.5761, 0.3884, 0.5882], ["Sc", 0.4429, 0.4732, 0.4505], ["O", 0.5606, 0.4372, 0.3394], ["Sc", 0.778, 0.7184, 0.5129], ["O", 0.8751, 0.9207, 0.6617], ["O", 0.4502, 0.6416, 0.6771], ["O", 0.3659, 0.8613, 0.6559], ["O", 0.4713, 0.6694, 0.4842], ["O", 0.8696, 0.7594, 0.805], ["O", 0.2402, 0.6852, 0.4353], ["Sc", 0.8623, 0.0671, 0.7254], ["O", 0.2507, 0.0963, 0.3308], ["O", 0.4715, 0.9924, 0.7453], ["O", 0.0652, 0.0887, 0.7276], ["O", 0.6875, 0.7776, 0.3465], ["O", 0.8159, 0.365, 0.586], ["O", 0.2553, 0.4808, 0.5813], ["O", 0.351, 0.3204, 0.7545], ["O", 0.6604, 0.9427, 0.6048], ["O", 0.0266, 0.459, 0.3875], ["Sc", 0.1736, 0.1699, 0.3896], ["Sc", 0.7327, 0.4656, 0.6387], ["O", 0.4329, 0.5917, 0.3858], ["N", 0.9441, 0.2205, 0.5413], ["O", 0.3063, 0.113, 0.5669], ["Sc", 0.6712, 0.7723, 0.6535], ["O", 0.0634, 0.5537, 0.5153], ["Sc", 0.8892, 0.0435, 0.4703], ["Sc", 0.0364, 0.9574, 0.7912], ["Sc", 0.64, 0.135, 0.4367], ["O", 0.2861, 0.9415, 0.4968], ["Sc", 0.954, 0.247, 0.3584], ["Sc", 0.4574, 0.4887, 0.5844], ["N", 0.6968, 0.6029, 0.6854], ["O", 0.1126, 0.8644, 0.3985], ["O", 0.2299, 0.8619, 0.2395], ["O", 0.4926, 0.1286, 0.2815], ["Sc", 0.4984, 0.5049, 0.7197], ["Sc", 0.4574, 0.2231, 0.3504], ["Sc", 0.9792, 0.3675, 0.4726], ["O", 0.8187, 0.6029, 0.5754], ["Sc", 0.8859, 0.8309, 0.3858], ["Sc", 0.6207, 0.0689, 0.318], ["Sc", 0.0203, 0.6396, 0.4316], ["Sc", 0.5986, 0.0539, 0.808], ["Sc", 0.7159, 0.4623, 0.3964], ["O", 0.7409, 0.826, 0.9047], ["Sc", 0.1015, 0.9402, 0.5188], ["Sc", 0.9894, 0.3565, 0.6156], ["O", 0.3785, 0.359, 0.5214], ["O", 0.8259, 0.1692, 0.6506], ["Sc", 0.3547, 0.7728, 0.2683], ["Sc", 0.1689, 0.2748, 0.5365], ["Sc", 0.0734, 0.5286, 0.7197], ["O", 0.5469, 0.6432, 0.7799], ["O", 0.571, 0.227, 0.8098], ["O", 0.964, 0.0485, 0.3884], ["O", 0.8769, 0.6397, 0.3787], ["O", 0.6495, 0.9005, 0.7125], ["O", 0.8535, 0.1899, 0.43], ["N", 0.7676, 0.8371, 0.4506], ["O", 0.667, 0.2515, 0.3659], ["Sc", 0.1556, 0.8901, 0.3158], ["Sc", 0.7124, 0.425, 0.5203], ["Sc", 0.7513, 0.9001, 0.2826], ["O", 0.4381, 0.0966, 0.4175], ["O", 0.1193, 0.8578, 0.5947], ["O", 0.8869, 0.506, 0.7422], ["Sc", 0.8643, 0.6756, 0.7364], ["O", 0.5296, 0.0983, 0.6066], ["Sc", 0.7095, 0.8028, 0.8255], ["O", 0.5924, 0.2869, 0.6939], ["O", 0.1305, 0.116, 0.479], ["O", 0.0528, 0.827, 0.7152], ["O", 0.555, 0.8646, 0.8247], ["Sc", 0.3349, 0.9384, 0.5791], ["O", 0.8602, 0.9886, 0.7967], ["H", 0.627, 0.6732, 0.2126], ["H", 0.4147, 0.0713, 0.2581], ["H", 0.8877, 0.7678, 0.2816], ["H", 0.2072, 0.8895, 0.206], ["H", 0.0863, 0.1136, 0.8882], ["H", 0.6803, 0.8548, 0.9212], ["H", 0.1182, 0.9874, 0.9019], ["H", 0.9536, 0.954, 0.8971]]}, "definitions": "The barrier for holes is the channel's valence edge less the insulator's, and that for electrons is the insulator's conduction edge less the channel's. By our own rule, the glass's valence edge passes over one filled level for every 20 anions, which in oxides usually puts it 0.2 to 0.7 eV under the highest, and with nitrogen can put it further. Its conduction edge passes over up to as many empty levels that are spread over fewer than ten atoms.", "run_times": ["r²SCAN and HSE06 on the channel in our DFT code, 2 runs (3 to 12 atoms): 8 to 30 s each on 16 vCPUs (AMD EPYC, Intel Xeon).", "melt, quench and vibrations of the glass with PET-MAD, 6 runs (107 atoms): 2,250 to 2,379 s each on 4 vCPUs (AMD EPYC).", "r²SCAN relaxation of the glass in our DFT code, 6 runs (107 atoms): 133 to 619 s each on 16 vCPUs (AMD EPYC, Intel Xeon).", "levels of the glass in our DFT code, once with HSE06 and twice with dielectric-dependent PBE0, 6 runs (107 atoms): 190 to 621 s each on 16 vCPUs (AMD EPYC, Intel Xeon).", "melt and quench of the film with PET-MAD, 16 runs (131 atoms): 972 to 2,315 s each on 4 vCPUs (AMD EPYC, Intel Xeon).", "relaxation of the sheet on the film with PET-MAD and D3, 16 runs (167 atoms): 292 to 710 s each on 4 vCPUs (AMD EPYC, Intel Xeon).", "r²SCAN+rVV10 relaxation of the stack in our DFT code, 16 runs (167 atoms): 60 to 296 s each on 16 vCPUs (AMD EPYC, Intel Xeon)."]}